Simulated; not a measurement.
{"formula": "Hf", "space_group": "P6/mmm", "property": "dilute substitutional solute", "of": {"solute": "Al"}, "method": {"name": "r²SCAN supercell, relaxed in a fixed cell and corrected for its strain", "program": "dft", "known_error": "In pure non-magnetic metals, plain r²SCAN missed 22 measured heats of solution by 0.13 eV on average and up to 0.5, 32 changes of volume by 0.6 Å³ and up to 3.8, with transition metals' the worst, and 18 bindings with a vacancy by 0.07 eV and up to 0.2, and all three heats at saturation were 0.3 to 0.7 eV too high."}, "notes": ["One atom of Al took the place of one of Hf in a supercell of 48 atoms that repeats every 9.9 Å, and the atoms were relaxed in the fixed cell. Each of two unlike sites was calculated.", "An element's sites are numbered in the order in which the structure lists them.", "The values leave out spin–orbit coupling."], "values": {"replaces": "Hf", "site": ["Hf", "2d", "1/3", "2/3", 0.5], "heat_of_solution_from_its_element_eV": -0.46, "the_same_with_the_replaced_atom_put_in_its_reference_form_eV": -0.49, "heat_of_solution_at_saturation_eV": null, "change_of_volume_Å3_per_solute_atom": -4.2}, "structure": {"cell": {"a": 4.974, "c": 3.089}, "sites": [["Hf", "1a", 0, 0, 0], ["Hf", "2d", "1/3", "2/3", 0.5]], "relaxed_in": "r²SCAN", "starting_structure": "a calculated one from the Open Quantum Materials Database"}, "ground_state": {"method": "r²SCAN", "program": "dft", "energy_above_hull_meV_per_atom": 34, "magnetic_order": "none"}, "notes_on_the_results": {"notes": ["Its heat of solution on Hf2 is −0.46 eV, counted from fcc Al (space group Fm-3m), so dissolving it gives off heat. The heat would be −0.14 eV on Hf1. At saturation the heat on Hf2 is 0.58 eV, with a chemical potential, counted from the element at 0 K, of −1.04 eV for Al, in equilibrium with elemental Hf and solid Hf₄Al₃ from the Materials Project. The higher the heat at saturation, the less dissolves. The host lies 34 meV per atom above the reference form of its element. The replaced atom is counted as joining the host itself, but the solute's chemical potential at saturation is the one beside that form, so where a compound sets it, that heat is lower than it would be beside the host. The heat at saturation isn't settled for this form of the host, and is only for information.", "With the Al on Hf2, relaxing moves the nearest atoms: 11 Hf by 0.04 Å inwards on average. The Al stays on the site, and as nearest neighbours has 11 Hf at 2.83 to 3.24 Å. By the cell's stress and the host's bulk modulus, each atom of Al would shrink the crystal by 4.2 Å³, or 19% of a mean atom's volume. This state has no moments, and no run started with one on the solute.", "On Hf1 the Al would change the volume by −8.5 Å³, and has 14 Hf at 3.05 to 3.25 Å.", "No site between the atoms was calculated. Each cell was relaxed again after the Al had been pushed 0.3 Å off its place, so that no symmetry could hold it. That gained no more than 0.02 eV. A lower form may still have been missed. Zero-point motion and the entropy of vibrations are left out.", "The remaining notes are on the crystal's structure and ground state.", "Another structure of this formula, a measured one (COD 1539076) in space group P6_3/mmc, lies 34 meV per atom below the crystal."]}, "run_times": {"this_property": ["Choice of a supercell: 5 s on 16 vCPUs (AMD EPYC).", "r²SCAN single point (3 atoms, 2,880 k-points): 15 s on 4 vCPUs (AMD EPYC).", "r²SCAN single point, 2 runs (3 atoms, 2,880 k-points): 10 s each on 4 vCPUs (AMD EPYC).", "r²SCAN single point, 2 runs (48 atoms, 180 k-points): 83 s to 2.3 min each on 16 vCPUs (AMD EPYC).", "r²SCAN relaxation in a fixed cell, 6 runs (48 atoms, 3×3×3 k-mesh): from 25 s (4 steps) to 3.1 min (5 steps) on 16 vCPUs (AMD EPYC), summing to 9.6 min.", "Together these used 3.6 vCPU-hours.", "Its runs, timed or not, include those on the perfect crystal, but not any shared ones behind its elements' energies and its competing phases."]}}